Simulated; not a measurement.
{"formula": "K2Ba3Br8", "space_group": "Cmmm", "property": "band gap", "method": {"name": "HSE06, without phonons or spin–orbit coupling, but for the values that name the coupling", "program": "dft"}, "notes": ["Coordinates of k are in the reciprocal axes of the conventional cell."], "values": {"band_gap_eV": 5.14, "gap_type": "indirect, but nearly direct", "valence_top_at": "Γ", "conduction_bottom_at": "zone-boundary point k = (0, 1, 0)", "least_direct_gap_eV": 5.16, "least_direct_gap_at": "Γ", "band_gap_with_spin_orbit_eV": 5.12}, "structure": {"cell": {"a": 11.346, "b": 15.695, "c": 5.451}, "sites": [["K", "4i", 0, 0.2642, 0], ["Ba", "2a", 0, 0, 0], ["Ba", "4h", 0.2813, 0, 0.5], ["Br", "4j", 0, 0.1156, 0.5], ["Br", "4j", 0, 0.3744, 0.5], ["Br", "8p", 0.2373, 0.1195, 0]], "relaxed_in": "r²SCAN+rVV10", "starting_structure": "a calculated one from the Alexandria database"}, "ground_state": {"method": "r²SCAN+rVV10", "program": "dft", "energy_above_hull_meV_per_atom": 93, "band_gap_eV": 4.43, "magnetic_order": "none"}, "notes_on_the_results": {"notes": ["The gap with spin–orbit coupling is HSE06's, less the 0.02 eV that the coupling takes from the gap in r²SCAN on this structure."], "on_the_method": {"known_error": "In our tests on ten ionic halides to which it gave 4 to 6 eV, HSE06 was 1.1 to 2.6 eV narrower than the measured band gap."}}, "run_times": {"this_property": ["HSE06 single point with band energies (13 atoms, 12 k-points, bands at 4 k-points): 23 s on 16 vCPUs (Intel Xeon).", "r²SCAN single point, 2 runs (13 atoms): 15 s (24 k-points) and 32 s (105 k-points) on 4 vCPUs (Intel Xeon).", "r²SCAN single point with band energies (13 atoms, 24 k-points, bands at 49 k-points): 14 s on 16 vCPUs (Intel Xeon).", "r²SCAN single point with band energies (13 atoms, 24 k-points, bands at 8 k-points): 18 s on 4 vCPUs (Intel Xeon).", "r²SCAN+SOC single point with band energies (13 atoms, 24 k-points, with a search for the band edges over many further k-points): 54 s on 16 vCPUs (Intel Xeon).", "Together these used 29 vCPU-minutes.", "Of these, the runs added for a study of the band edges with spin–orbit coupling (methods run: r²SCAN, r²SCAN+SOC) used 22 vCPU-minutes.", "A calculation may also rest on runs that weren't added for it."]}}